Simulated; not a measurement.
{"formula": "Sc2MgPt9", "space_group": "P4/mmm", "property": "relaxed structure and formation energy", "method": {"name": "r²SCAN", "program": "our DFT code", "known_error": "On alloys and other crystals with few anions or none in our tests, it missed measured formation enthalpies by 0.05 eV per atom and volumes by 1.5% on average. Its competing phases and elements may have used any of our builds. Put on one zero, their energies agreed within 0.13 meV per atom in nine of ten, but about one magnetic run in fifty ended in another state."}, "notes": ["A learned potential took the relaxation's first steps, and DFT finished it. No distortion of lower symmetry was looked for, except any that an order of spins or orbitals brings, so the crystal may be unstable against one.", "The values with spin–orbit coupling rest on a further run, with no atom moved. All the others leave it out. In our tests on six compounds, our DFT code and VASP differed by 0.01 eV per atom on average in the coupling's effect on the formation energy.", "The hull is built from a list of measured and predicted phases of these elements, in the same method. Most of those were relaxed by a learned potential and then loosely by DFT, which in a few left the potential's cell as it was.", "In our tests the cohesive energies of 22 transition metals missed by 0.4 eV per atom on average, and a compound carries its elements' errors in proportion.", "The states at the Fermi level are averaged over about 0.1 eV.", "A label such as Pt1 counts that element's sites, in the structure's order.", "The formation energy is relative to hcp Sc (ferromagnetic in r²SCAN, unlike the real metal; the moments lower that metal by about 40 meV per Sc atom), hcp Mg and fcc Pt.", "Our list of phases has no other structure of this formula, so none was compared."], "values": {"formation_energy_eV_per_atom": -0.956, "energy_above_hull_meV_per_atom": 2, "cohesive_energy_eV_per_atom": 6.03, "band_gap_eV": 0.0, "states_at_fermi_level_per_eV_per_atom": 0.78, "unenhanced_sommerfeld_coefficient_mJ_per_K2_per_mol_of_atoms": 1.85, "density_g_per_cm3": 16.65, "volume_Å3_per_atom": 15.54, "magnetic_order": "none", "formation_energy_with_spin_orbit_eV_per_atom": -0.924, "band_gap_with_spin_orbit_eV": 0.0, "states_at_fermi_level_with_spin_orbit_per_eV_per_atom": 0.79, "dimensions_of_bonding": 3, "is_polar": false, "nearest_neighbours_Å": {"Mg–Pt": 2.78, "Pt–Pt": 2.78, "Sc–Pt": 2.8}, "neighbours": {"Sc": "12 Pt (8 at 2.80 and 4 at 2.83 Å) [cuboctahedron]", "Mg": "12 Pt (8 at 2.78 and 4 at 2.80 Å) [cuboctahedron]", "Pt1": "8 Pt at 2.78 Å and 4 Mg at 2.80 Å [cuboctahedron]", "Pt2": "8 Pt (4 at 2.80 and 4 at 2.81 Å) and 4 Sc at 2.83 Å [cuboctahedron]", "Pt3": "4 Sc at 2.80 Å and 8 Pt at 2.81 Å [cuboctahedron]", "Pt4": "2 Mg at 2.78 Å, 8 Pt (2 at 2.78, 4 at 2.80 and 2 at 2.81 Å) and 2 Sc at 2.80 Å [cuboctahedron]"}, "shortest_distances_of_other_pairs_Å": {"Sc–Mg": 3.92, "Sc–Sc": 3.96, "Mg–Mg": 3.96}, "lowest_mixture_of_other_formulas": [{"formula": "ScMgPt6", "space_group": "P4/mmm", "share_of_atoms": 0.667, "formation_energy_eV_per_atom": -0.877, "structure_is_from": "Alexandria"}, {"formula": "ScPt3", "space_group": "Pm-3m", "share_of_atoms": 0.333, "formation_energy_eV_per_atom": -1.119, "structure_is_from": "the Materials Project"}], "energy_above_that_mixture_meV_per_atom": 2}, "structure": {"cell": {"a": 3.963, "c": 11.875}, "sites": [["Sc", "2g", 0, 0, 0.3304], ["Mg", "1a", 0, 0, 0], ["Pt", "1c", 0.5, 0.5, 0], ["Pt", "2e", 0, 0.5, 0.5], ["Pt", "2h", 0.5, 0.5, 0.3323], ["Pt", "4i", 0, 0.5, 0.1644]], "relaxed_in": "r²SCAN", "before_relaxation": {"source": "a calculated one from the Alexandria database", "space_group": "P4/mmm", "cell": {"a": 3.994, "c": 11.954}, "sites": [["Sc", "2g", 0, 0, 0.3306], ["Mg", "1a", 0, 0, 0], ["Pt", "1c", 0.5, 0.5, 0], ["Pt", "2e", 0, 0.5, 0.5], ["Pt", "2h", 0.5, 0.5, 0.3325], ["Pt", "4i", 0, 0.5, 0.1648]]}}, "notes_on_the_results": {"notes": ["The relaxed crystal is itself among the listed phases, one from Alexandria.", "No lower state came from starting with parallel or opposed spins."]}, "run_times": {"relaxation_and_ground_state": ["The learned potential PET-MAD, first guess at the structure, which DFT may not use (12 atoms): 13 s on 4 vCPUs (AMD EPYC).", "Our DFT code, r²SCAN single point, 19 runs (12 atoms): from 10 s (243 k-points, light settings) to 24 s (243 k-points, spin-polarised, light settings) on 4 vCPUs (AMD EPYC), summing to 6.3 min.", "Our DFT code, r²SCAN single point, 4 runs (12 atoms, 243 k-points, spin-polarised, light settings): 11 to 18 s each on 16 vCPUs (AMD EPYC), summing to 62 s.", "Our DFT code, r²SCAN relaxation (12 atoms, 196 k-points, 5 steps): 11 s on 16 vCPUs (AMD EPYC).", "Our DFT code, r²SCAN single point with band energies (12 atoms, 256 k-points, bands at 126 k-points): 13 s on 16 vCPUs (AMD EPYC).", "Our DFT code, r²SCAN single point with density of states (12 atoms, 150 k-points, 1,200-point k-mesh for the density of states): 13 s on 16 vCPUs (AMD EPYC).", "Our DFT code, r²SCAN+SOC single point with density of states (12 atoms, 150 k-points, 1,200-point k-mesh for the density of states): 36 s on 16 vCPUs (AMD EPYC).", "Together these used 62 vCPU-minutes."]}}